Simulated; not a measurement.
{"formula": "MgF2", "space_group": "P4_2/mnm", "property": "barrier to an ion's migration", "of": {"ion": "Mg", "charge": 2, "mechanism": "vacancy", "path": "the easiest that leads in all three directions"}, "method": {"name": "r²SCAN in a supercell, on paths from nudged elastic bands in the learned potential PET-MAD", "program": "The DFT code, with UPET 0.3.1 and ASE 3.30 for the paths", "known_error": "For doubly charged ions in crystals without moments we have compared only four barriers with measurements, which plain r²SCAN missed by 0.1 to 0.3 eV, three of them too low."}, "notes": ["The barrier is the least energy, above the lowest form of one isolated vacancy, at which the hops that were found join into one network in three directions. The energy to make the vacancy, its binding to other defects, and zero-point motion are left out.", "The supercell has 48 atoms and repeats every 8.9 Å, with the crystal's lattice held. The vacancy is made by removing Mg²⁺, against a uniform background charge, so no polaron goes with it.", "The potential's own figures and the size corrections come from structures that the learned potential PET-MAD relaxed and DFT didn't. The potential was trained on r²SCAN, and has no notion of charge.", "Each energy has its own size correction, for the strain between the defect and its periodic copies, which the potential finds in a cell of 288 atoms. By a sum over point charges, the charge's interaction with its copies makes the barrier too high by about 2.4 eV divided by the static permittivity, which wasn't calculated.", "The search follows a limited number of forms and hops, and can miss a lower path.", "Fixed settings of the search for hops, unless a run says otherwise: BFGS relaxes the defect's forms to 0.015 eV/Å or for 150 steps, whichever comes first. Each hop is first relaxed halfway along, in up to 5 of the roomiest ways past the atoms in between. Only hops that may bear on a barrier, and a few more, get a band, by one of those ways. Another way gets one only if its middle lies below that band's top, so a lower way can be missed. A band starts with 5 to 9 images between its ends, and has springs of 1 eV/Å² and the improved tangent. FIRE moves it to 0.3 eV/Å or for 25 steps, and then, with its top image climbing and looser limits for the others, to 0.04 eV/Å or for 80 steps. A band that passes a resting place is split there. A top image that hasn't settled is then moved on its own, by BFGS. A hop is given up if its ends relax to other places, if over 0.12 eV/Å is left on its top image, or if an atom jumps over 2.2 Å between images. In a larger cell BFGS relaxes each form and saddle to 0.01 eV/Å or for 110 steps, with a saddle kept from moving along its unstable mode, or along its band if none is found. It counts as lost there if its fastest atom's distance to one of its 4 nearest neighbours changes by over 0.3 Å. Any band still running 120 minutes into the search is stopped, and so is any relaxation at 180 minutes.", "Fixed settings of the denser bands in PET-MAD: up to 12 hops that still have no saddle, and may decide the easiest path or the barrier that was asked for, get such bands from two starts, and keep the lower. Those have 7 to 35 images between their ends, whatever number the run has set, and springs of 5 eV/Å². FIRE moves them whole for up to 250 steps, and only then do their top images climb, by BFGS. They are given up 220 minutes into the search, and in this potential the search's other two limits on time are 180 minutes longer than usual.", "Fixed settings of DFT's correction of a hop: it takes up to 10 quasi-Newton steps, which start from the potential's force constants and move no atom over 0.2 Å. They end once the next is predicted to change the energy by under 0.02 eV, or 0.06 after the last that is allowed, and that change is added. A saddle whose first forces reach 0.15 eV/Å (rms) is also tested by a step off it, if any step is left.", "The remaining notes are on the crystal's structure and ground state.", "The gap of a halide in r²SCAN is typically 25 to 35% too narrow, by our tests."], "structure": {"cell": {"a": 4.622, "c": 3.046}, "sites": [["Mg", "2a", 0, 0, 0], ["F", "4f", 0.303, 0.303, 0]], "relaxed_in": "r²SCAN", "starting_structure": "a calculated one from the Materials Project"}, "values": {"barrier_in_all_three_directions_eV": 1.25, "hops_calculated_in_DFT": [{"between": "two Mg sites", "length_Å": 3.05, "direction": "along c", "saddle_above_the_lowest_form_eV": 1.12}, {"between": "two Mg sites", "length_Å": 4.62, "direction": "along a", "saddle_above_the_lowest_form_eV": 1.25}], "neighbours_of_the_moving_ion": {"at_the_limiting_saddle": "4 F at 1.84 to 1.96 Å", "nearest_other_atom_there": "F at 2.76 Å", "nearest_F_there_had_they_not_moved": "1.58 to 2.23 Å", "nearest_F_when_it_is_on_its_lattice_site": "6 at 1.99 Å"}, "size_correction_in_the_barrier_eV": -0.24, "by_the_learned_potential_alone": {"barrier_in_all_three_directions_eV": 1.16, "energies_along_the_limiting_hop_without_size_correction_eV": [0.0, 0.18, 0.99, 1.4, 1.06, 0.83, 1.06, 1.41, 1.01, 0.18, 0.0], "limiting_hop_bows_by_Å": 0.2}}, "ground_state": {"method": "r²SCAN", "program": "dft", "energy_above_hull_meV_per_atom": 0, "magnetic_order": "none"}, "notes_on_the_results": {"notes": ["In the potential, and before any correction for the cell's size, the limiting hop has a resting place on the way, 0.57 eV below the saddle.", "On the potential's vacancy and saddle, r²SCAN found forces of 0.24 eV/Å (rms). Relaxing them in r²SCAN moved atoms by up to 0.06 Å. That took 1 step for the vacancy and 1 step for the saddle.", "Of 3 candidate hops, the potential has a finished band for each. With no correction for the cell's size, it has the limiting hop's top at 1.41 eV. The lowest hop that this calculation left to the potential is one of 3.61 Å along ⟨111⟩, with its top at 1.63 eV.", "The easiest path, which crosses the crystal along c, takes 1.12 eV, by a calculation that rests partly on structures which only the potential relaxed.", "In the supercell the potential has 1.20 eV for the saddle that limits its own easiest path, and on the same structures, with no atom moved, a second potential, PET-OMat, has 1.31 eV.", "The remaining notes are on the crystal's structure and ground state.", "The crystal's relaxation began in space group Pnnm with 6 atoms in the primitive cell, and ended within 0.03 Å of the higher symmetry of space group P4_2/mnm."]}, "run_times": {"this_property": ["The learned potential PET-MAD, relaxations and nudged elastic bands for a vacancy's hops, then single points of the smaller cell in PET-OMat (47 atoms, at least 3 paths, minima and saddles relaxed again with 287 atoms): 8.7 min on 16 vCPUs (AMD EPYC).", "The learned potential PET-MAD, finite-difference Hessian to precondition DFT's steps, 3 runs (47 atoms): 39 to 42 s each on 4 vCPUs (AMD EPYC), summing to 2.0 min.", "r²SCAN single point, 8 runs (47 atoms, 1 k-point, charged cell): 9 to 11 s each on 4 vCPUs (AMD EPYC), summing to 78 s.", "Together these used 2.5 vCPU-hours."]}}